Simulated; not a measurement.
{"material": "amorphous Al₀.₇Ti₀.₃O₁.₆₅ on 4H-SiC", "family": "amorphous insulators on GaN and silicon carbide", "design": {"channel": "4H-SiC", "host": "Al", "guest": "Ti", "share": 0.3, "nitrogen": 0}, "what": "one periodic stack of amorphous Al₀.₇Ti₀.₃O₁.₆₅ and 4H-SiC(0001), with two interfaces", "formula": "Al28Ti12C120H24O78Si120", "method": "Quenched from the melt with the learned potential PET-MAD, and partly relaxed in r²SCAN with the channel's inner planes held. The barriers use this stack's line-up, HSE06 edges for the channel, and dielectric-dependent PBE0 edges for the vibrating glass. The channel is two mirrored halves, whose backs are capped with hydrogen and face each other across a gap.", "check_against_measurements": {"summary": "Barriers for holes were compared with 18 photoemission values from three groups, mostly of simple oxides on GaN. A change of insulator within one group's values was 0.63 eV off, against 1.03 eV for predicting no change, but among the metal oxides alone it was hardly better than predicting no change. Barriers for electrons failed the same check (1.6 eV off, no better than no change), and oxynitrides, the interface's own dipole and the other properties are unchecked.", "properties": {"barrier for holes": {"bar": "missed, with an error in a change of 0.63 eV, where 0.5 was allowed and predicting no change gives 1.03", "least_change_taken_as_resolved": "0.65 eV"}}, "failed": {"barrier for electrons": "an error in a change of 1.63 eV, against a bar of 0.50 and 1.60 for predicting no change"}}, "known_limit": "Against 12 measured cases on GaN and SiC, ten of this method's conduction edges were within about 0.8 eV, as often high as low. MgO's was about 3 eV too low, and that of an oxide of Al and Ti 1.5 eV too high. So a change in the barrier for electrons between insulators was no better than predicting none.", "caveats": ["By our own rule, a cell is partly crystallised if its cations' strongest Bragg peak is over half a perfect crystal's. Glassy ones have 0.15 to 0.4 of it, and some lie between.", "The hybrid's gaps of these glasses can miss those of real films by about 2 eV either way. Silica's is 9.9 eV against a measured 8.9 (Afanas'ev and Stesmans, 2000), and MgO's barriers on GaN are 2.3 eV for holes and 0.1 for electrons, against a measured 1.2 and 2.8 (Supardan and colleagues, 2019)."], "why_null": "On GaN, this method put the conduction edge about 3 eV too low for MgO, and 1.5 eV too high for an oxide of Al and Ti, so it gives no barrier for electrons for insulators like those.", "against_photoemission": "This very pair wasn't compared. In the check's Al₂O₃ on 4H-SiC, the insulator's conduction edge over the channel's valence edge is 0.82 eV below one group's measured value, and the barrier for holes is 0.71 eV above one group's measured value. This design may miss by another amount.", "quench_ps": 13.8, "partly_crystallised": false, "strongest_bragg_peak_of_the_cations": 0.289, "barriers_ev": {"electrons": null, "holes": 2.314}, "r2scan_gap_at_one_k_point_ev": 1.868, "largest_force_left_ev_angstrom": 0.026, "structure_from_learned_potential": {"lattice_angstrom": [[9.228, 5.328, 0.0], [-9.228, 5.328, 0.0], [0.0, 0.0, 44.672]], "sites_fractional": [["Si", 0.9994, 0.5061, 0.614], ["Si", 0.1638, 0.8324, 0.6122], ["Si", 0.9989, 0.0012, 0.614], ["Si", 0.1647, 0.3371, 0.6051], ["Si", 0.3323, 0.671, 0.6167], ["Si", 0.3328, 0.1689, 0.6129], ["Si", 0.502, 0.5015, 0.6129], ["Si", 0.6654, 0.8322, 0.615], ["Si", 0.4949, 0.0031, 0.6149], ["Si", 0.6638, 0.3356, 0.6141], ["Si", 0.8319, 0.6714, 0.6138], ["Si", 0.8289, 0.1722, 0.6166], ["C", 0.1678, 0.6673, 0.5995], ["C", 0.3297, 0.0019, 0.5988], ["C", 0.1648, 0.1687, 0.5994], ["C", 0.3339, 0.504, 0.6004], ["C", 0.4985, 0.8352, 0.6011], ["C", 0.4981, 0.3339, 0.5991], ["C", 0.6654, 0.6675, 0.5986], ["C", 0.8327, 0.0047, 0.6018], ["C", 0.6642, 0.1686, 0.6001], ["C", 0.8312, 0.5031, 0.5996], ["C", 0.9979, 0.8361, 0.5987], ["C", 0.9972, 0.3355, 0.5996], ["Si", 0.1673, 0.667, 0.5574], ["Si", 0.3332, 0.0004, 0.5571], ["Si", 0.1661, 0.1659, 0.5563], ["Si", 0.3344, 0.5021, 0.5567], ["Si", 0.4995, 0.8338, 0.5583], ["Si", 0.5006, 0.3333, 0.557], ["Si", 0.667, 0.6668, 0.5571], ["Si", 0.8324, 0.0006, 0.5583], ["Si", 0.6661, 0.1665, 0.5578], ["Si", 0.8328, 0.5009, 0.5575], ["Si", 0.999, 0.8333, 0.557], ["Si", 0.9984, 0.3334, 0.5566], ["C", 0.1667, 0.5, 0.5431], ["C", 0.3333, 0.8333, 0.5431], ["C", 0.1667, 1.0, 0.5431], ["C", 0.3333, 0.3333, 0.5431], ["C", 0.5, 0.6667, 0.5431], ["C", 0.5, 0.1667, 0.5431], ["C", 0.6667, 0.5, 0.5431], ["C", 0.8333, 0.8333, 0.5431], ["C", 0.6667, 1.0, 0.5431], ["C", 0.8333, 0.3333, 0.5431], ["C", 0.0, 0.6667, 0.5431], ["C", 0.0, 0.1667, 0.5431], ["Si", 0.1667, 0.5, 0.5007], ["Si", 0.3333, 0.8333, 0.5007], ["Si", 0.1667, 1.0, 0.5007], ["Si", 0.3333, 0.3333, 0.5007], ["Si", 0.5, 0.6667, 0.5007], ["Si", 0.5, 0.1667, 0.5007], ["Si", 0.6667, 0.5, 0.5007], ["Si", 0.8333, 0.8333, 0.5007], ["Si", 0.6667, 1.0, 0.5007], ["Si", 0.8333, 0.3333, 0.5007], ["Si", 0.0, 0.6667, 0.5007], ["Si", 0.0, 0.1667, 0.5007], ["C", 0.1667, 0.6667, 0.4866], ["C", 0.3333, 0.0, 0.4866], ["C", 0.1667, 0.1667, 0.4866], ["C", 0.3333, 0.5, 0.4866], ["C", 0.5, 0.8333, 0.4866], ["C", 0.5, 0.3333, 0.4866], ["C", 0.6667, 0.6667, 0.4866], ["C", 0.8333, 0.0, 0.4866], ["C", 0.6667, 0.1667, 0.4866], ["C", 0.8333, 0.5, 0.4866], ["C", 0.0, 0.8333, 0.4866], ["C", 0.0, 0.3333, 0.4866], ["Si", 0.1667, 0.6667, 0.4444], ["Si", 0.3333, 0.0, 0.4444], ["Si", 0.1667, 0.1667, 0.4444], ["Si", 0.3333, 0.5, 0.4444], ["Si", 0.5, 0.8333, 0.4444], ["Si", 0.5, 0.3333, 0.4444], ["Si", 0.6667, 0.6667, 0.4444], ["Si", 0.8333, 0.0, 0.4444], ["Si", 0.6667, 0.1667, 0.4444], ["Si", 0.8333, 0.5, 0.4444], ["Si", 0.0, 0.8333, 0.4444], ["Si", 0.0, 0.3333, 0.4444], ["C", 1.0, 0.5, 0.4304], ["C", 0.1667, 0.8333, 0.4304], ["C", 0.0, 0.0, 0.4304], ["C", 0.1667, 0.3333, 0.4304], ["C", 0.3333, 0.6667, 0.4304], ["C", 0.3333, 0.1667, 0.4304], ["C", 0.5, 0.5, 0.4304], ["C", 0.6667, 0.8333, 0.4304], ["C", 0.5, 1.0, 0.4304], ["C", 0.6667, 0.3333, 0.4304], ["C", 0.8333, 0.6667, 0.4304], ["C", 0.8333, 0.1667, 0.4304], ["Si", 1.0, 0.5, 0.388], ["Si", 0.1667, 0.8333, 0.388], ["Si", 0.0, 0.0, 0.388], ["Si", 0.1667, 0.3333, 0.388], ["Si", 0.3333, 0.6667, 0.388], ["Si", 0.3333, 0.1667, 0.388], ["Si", 0.5, 0.5, 0.388], ["Si", 0.6667, 0.8333, 0.388], ["Si", 0.5, 1.0, 0.388], ["Si", 0.6667, 0.3333, 0.388], ["Si", 0.8333, 0.6667, 0.388], ["Si", 0.8333, 0.1667, 0.388], ["C", 0.1667, 0.6667, 0.3739], ["C", 0.3333, 0.0, 0.3739], ["C", 0.1667, 0.1667, 0.3739], ["C", 0.3333, 0.5, 0.3739], ["C", 0.5, 0.8333, 0.3739], ["C", 0.5, 0.3333, 0.3739], ["C", 0.6667, 0.6667, 0.3739], ["C", 0.8333, 0.0, 0.3739], ["C", 0.6667, 0.1667, 0.3739], ["C", 0.8333, 0.5, 0.3739], ["C", 0.0, 0.8333, 0.3739], ["C", 0.0, 0.3333, 0.3739], ["H", 0.1667, 0.6667, 0.3499], ["H", 0.3333, 0.0, 0.3499], ["H", 0.1667, 0.1667, 0.3499], ["H", 0.3333, 0.5, 0.3499], ["H", 0.5, 0.8333, 0.3499], ["H", 0.5, 0.3333, 0.3499], ["H", 0.6667, 0.6667, 0.3499], ["H", 0.8333, 0.0, 0.3499], ["H", 0.6667, 0.1667, 0.3499], ["H", 0.8333, 0.5, 0.3499], ["H", 0.0, 0.8333, 0.3499], ["H", 0.0, 0.3333, 0.3499], ["Si", 0.9993, 0.5004, 0.9985], ["Si", 0.1675, 0.8359, 0.0018], ["Si", 0.0009, 0.0016, 0.0014], ["Si", 0.1707, 0.3406, 0.999], ["Si", 0.337, 0.6702, 0.0002], ["Si", 0.3296, 0.1656, 0.0016], ["Si", 0.5027, 0.5032, 0.0002], ["Si", 0.6726, 0.835, 0.9995], ["Si", 0.5011, 0.0031, 0.0007], ["Si", 0.6625, 0.3289, 0.9989], ["Si", 0.8339, 0.6655, 0.0008], ["Si", 0.8376, 0.1754, 0.9974], ["C", 0.167, 0.6674, 0.0132], ["C", 0.3337, 0.0009, 0.0155], ["C", 0.166, 0.1704, 0.014], ["C", 0.3359, 0.5043, 0.0146], ["C", 0.5036, 0.8362, 0.0132], ["C", 0.4986, 0.3332, 0.0138], ["C", 0.6693, 0.6679, 0.0146], ["C", 0.8357, 0.0061, 0.0132], ["C", 0.6687, 0.1674, 0.0138], ["C", 0.8318, 0.4973, 0.0131], ["C", 0.0004, 0.8339, 0.0153], ["C", 0.0029, 0.3377, 0.0132], ["Si", 0.1664, 0.6661, 0.0561], ["Si", 0.3335, 0.0003, 0.057], ["Si", 0.1664, 0.1677, 0.0564], ["Si", 0.3336, 0.5008, 0.0564], ["Si", 0.5009, 0.8338, 0.056], ["Si", 0.5, 0.3334, 0.0562], ["Si", 0.6671, 0.6668, 0.0564], ["Si", 0.8336, 0.0016, 0.0558], ["Si", 0.6675, 0.1669, 0.056], ["Si", 0.8328, 0.499, 0.0559], ["Si", 0.9998, 0.8333, 0.0569], ["Si", 0.0003, 0.3341, 0.0557], ["C", 0.1667, 0.5, 0.0703], ["C", 0.3333, 0.8333, 0.0703], ["C", 0.1667, 1.0, 0.0703], ["C", 0.3333, 0.3333, 0.0703], ["C", 0.5, 0.6667, 0.0703], ["C", 0.5, 0.1667, 0.0703], ["C", 0.6667, 0.5, 0.0703], ["C", 0.8333, 0.8333, 0.0703], ["C", 0.6667, 1.0, 0.0703], ["C", 0.8333, 0.3333, 0.0703], ["C", 0.0, 0.6667, 0.0703], ["C", 0.0, 0.1667, 0.0703], ["Si", 0.1667, 0.5, 0.1127], ["Si", 0.3333, 0.8333, 0.1127], ["Si", 0.1667, 1.0, 0.1127], ["Si", 0.3333, 0.3333, 0.1127], ["Si", 0.5, 0.6667, 0.1127], ["Si", 0.5, 0.1667, 0.1127], ["Si", 0.6667, 0.5, 0.1127], ["Si", 0.8333, 0.8333, 0.1127], ["Si", 0.6667, 1.0, 0.1127], ["Si", 0.8333, 0.3333, 0.1127], ["Si", 0.0, 0.6667, 0.1127], ["Si", 0.0, 0.1667, 0.1127], ["C", 0.1667, 0.6667, 0.1268], ["C", 0.3333, 0.0, 0.1268], ["C", 0.1667, 0.1667, 0.1268], ["C", 0.3333, 0.5, 0.1268], ["C", 0.5, 0.8333, 0.1268], ["C", 0.5, 0.3333, 0.1268], ["C", 0.6667, 0.6667, 0.1268], ["C", 0.8333, 0.0, 0.1268], ["C", 0.6667, 0.1667, 0.1268], ["C", 0.8333, 0.5, 0.1268], ["C", 0.0, 0.8333, 0.1268], ["C", 0.0, 0.3333, 0.1268], ["Si", 0.1667, 0.6667, 0.1691], ["Si", 0.3333, 0.0, 0.1691], ["Si", 0.1667, 0.1667, 0.1691], ["Si", 0.3333, 0.5, 0.1691], ["Si", 0.5, 0.8333, 0.1691], ["Si", 0.5, 0.3333, 0.1691], ["Si", 0.6667, 0.6667, 0.1691], ["Si", 0.8333, 0.0, 0.1691], ["Si", 0.6667, 0.1667, 0.1691], ["Si", 0.8333, 0.5, 0.1691], ["Si", 0.0, 0.8333, 0.1691], ["Si", 0.0, 0.3333, 0.1691], ["C", 1.0, 0.5, 0.1831], ["C", 0.1667, 0.8333, 0.1831], ["C", 0.0, 0.0, 0.1831], ["C", 0.1667, 0.3333, 0.1831], ["C", 0.3333, 0.6667, 0.1831], ["C", 0.3333, 0.1667, 0.1831], ["C", 0.5, 0.5, 0.1831], ["C", 0.6667, 0.8333, 0.1831], ["C", 0.5, 1.0, 0.1831], ["C", 0.6667, 0.3333, 0.1831], ["C", 0.8333, 0.6667, 0.1831], ["C", 0.8333, 0.1667, 0.1831], ["Si", 1.0, 0.5, 0.2255], ["Si", 0.1667, 0.8333, 0.2255], ["Si", 0.0, 0.0, 0.2255], ["Si", 0.1667, 0.3333, 0.2255], ["Si", 0.3333, 0.6667, 0.2255], ["Si", 0.3333, 0.1667, 0.2255], ["Si", 0.5, 0.5, 0.2255], ["Si", 0.6667, 0.8333, 0.2255], ["Si", 0.5, 1.0, 0.2255], ["Si", 0.6667, 0.3333, 0.2255], ["Si", 0.8333, 0.6667, 0.2255], ["Si", 0.8333, 0.1667, 0.2255], ["C", 0.1667, 0.6667, 0.2396], ["C", 0.3333, 0.0, 0.2396], ["C", 0.1667, 0.1667, 0.2396], ["C", 0.3333, 0.5, 0.2396], ["C", 0.5, 0.8333, 0.2396], ["C", 0.5, 0.3333, 0.2396], ["C", 0.6667, 0.6667, 0.2396], ["C", 0.8333, 0.0, 0.2396], ["C", 0.6667, 0.1667, 0.2396], ["C", 0.8333, 0.5, 0.2396], ["C", 0.0, 0.8333, 0.2396], ["C", 0.0, 0.3333, 0.2396], ["H", 0.1667, 0.6667, 0.2635], ["H", 0.3333, 0.0, 0.2635], ["H", 0.1667, 0.1667, 0.2635], ["H", 0.3333, 0.5, 0.2635], ["H", 0.5, 0.8333, 0.2635], ["H", 0.5, 0.3333, 0.2635], ["H", 0.6667, 0.6667, 0.2635], ["H", 0.8333, 0.0, 0.2635], ["H", 0.6667, 0.1667, 0.2635], ["H", 0.8333, 0.5, 0.2635], ["H", 0.0, 0.8333, 0.2635], ["H", 0.0, 0.3333, 0.2635], ["Al", 0.6405, 0.6586, 0.6723], ["O", 0.4639, 0.1796, 0.6999], ["Ti", 0.1289, 0.5293, 0.7584], ["Ti", 0.0977, 0.8099, 0.8402], ["O", 0.2998, 0.3111, 0.6943], ["O", 0.0799, 0.6475, 0.7326], ["Al", 0.8326, 0.3606, 0.6685], ["Al", 0.8637, 0.8299, 0.7925], ["Al", 0.3896, 0.146, 0.7555], ["O", 0.4431, 0.4119, 0.8202], ["O", 0.6782, 0.9761, 0.8644], ["O", 0.4825, 0.2902, 0.9164], ["O", 0.474, 0.0072, 0.6503], ["O", 0.1984, 0.9551, 0.748], ["O", 0.5401, 0.7051, 0.6988], ["O", 0.0054, 0.9855, 0.9645], ["Ti", 0.4732, 0.4015, 0.8895], ["O", 0.2292, 0.9624, 0.8611], ["O", 0.9407, 0.7753, 0.7055], ["O", 0.4957, 0.5096, 0.9641], ["O", 0.1504, 0.8212, 0.6481], ["O", 0.8319, 0.205, 0.652], ["O", 0.3305, 0.662, 0.6528], ["O", 0.3508, 0.0162, 0.9199], ["O", 0.2824, 0.28, 0.8775], ["O", 0.7289, 0.1612, 0.7894], ["Ti", 0.2502, 0.3835, 0.8164], ["O", 0.2511, 0.7438, 0.7756], ["Al", 0.9984, 0.6561, 0.9365], ["O", 0.2649, 0.5348, 0.7943], ["O", 0.0258, 0.0047, 0.6508], ["Al", 0.5105, 0.6919, 0.7381], ["O", 0.8543, 0.4253, 0.8542], ["Ti", 0.3447, 0.8336, 0.9342], ["O", 0.6595, 0.3615, 0.8094], ["Al", 0.2014, 0.3881, 0.8876], ["Al", 0.4799, 0.1661, 0.9455], ["O", 0.9824, 0.0265, 0.8615], ["Al", 0.3643, 0.0122, 0.6792], ["O", 0.8443, 0.4309, 0.703], ["Al", 0.8436, 0.8313, 0.9458], ["O", 0.7357, 0.6536, 0.8054], ["O", 0.0363, 0.3648, 0.9014], ["Al", 0.0433, 0.9445, 0.7267], ["O", 0.5322, 0.6853, 0.842], ["Al", 0.9425, 0.0924, 0.8308], ["O", 0.1679, 0.84, 0.9645], ["O", 0.5076, 0.8702, 0.9138], ["O", 0.85, 0.2047, 0.9613], ["Al", 0.3147, 0.714, 0.8093], ["O", 0.6527, 0.528, 0.869], ["O", 0.0447, 0.8868, 0.8086], ["Al", 0.9745, 0.9207, 0.8908], ["Al", 0.3489, 0.5123, 0.948], ["Al", 0.6273, 0.8648, 0.833], ["O", 0.3527, 0.8633, 0.7], ["Al", 0.3831, 0.7187, 0.6897], ["O", 0.6328, 0.5156, 0.697], ["Al", 0.83, 0.5464, 0.8768], ["O", 0.3152, 0.1419, 0.9646], ["O", 0.8735, 0.5028, 0.9127], ["O", 0.3634, 0.4958, 0.9089], ["O", 0.2006, 0.4333, 0.8496], ["O", 0.3441, 0.6718, 0.9625], ["Al", 0.1754, 0.1334, 0.677], ["Al", 0.1483, 0.0595, 0.7846], ["Al", 0.8927, 0.3032, 0.8734], ["O", 0.773, 0.1973, 0.9042], ["O", 0.7962, 0.9345, 0.8127], ["Al", 0.4736, 0.2562, 0.821], ["O", 0.9427, 0.7349, 0.8669], ["Ti", 0.5005, 0.3474, 0.6817], ["O", 0.1782, 0.7093, 0.9186], ["O", 0.8155, 0.9045, 0.911], ["O", 0.1834, 0.9794, 0.6902], ["Ti", 0.5845, 0.9897, 0.7747], ["O", 0.8969, 0.2284, 0.8383], ["O", 0.1211, 0.3784, 0.7409], ["O", 0.991, 0.5044, 0.961], ["O", 0.0549, 0.1037, 0.7093], ["O", 0.8462, 0.6746, 0.964], ["O", 0.6633, 0.3417, 0.651], ["O", 0.2497, 0.2045, 0.7562], ["O", 0.9869, 0.8138, 0.9227], ["Ti", 0.8216, 0.3328, 0.8103], ["O", 0.4937, 0.8732, 0.8101], ["Ti", 0.695, 0.9875, 0.9029], ["O", 0.6403, 0.3041, 0.9629], ["Al", 0.8936, 0.5932, 0.7198], ["O", 0.9859, 0.4971, 0.6494], ["O", 0.4844, 0.0078, 0.964], ["Al", 0.186, 0.2679, 0.7271], ["O", 0.9652, 0.9482, 0.7626], ["O", 0.6965, 0.8336, 0.9638], ["O", 0.1424, 0.0649, 0.9094], ["O", 0.4684, 0.2318, 0.8605], ["O", 0.4526, 0.0122, 0.7539], ["Al", 0.6042, 0.5789, 0.8332], ["Al", 0.8961, 0.3439, 0.933], ["O", 0.5117, 0.5032, 0.6492], ["Ti", 0.2614, 0.822, 0.739], ["O", 0.3283, 0.6577, 0.73], ["Al", 0.0151, 0.8334, 0.6684], ["O", 0.3276, 0.1784, 0.6495], ["O", 0.5465, 0.3148, 0.7555], ["O", 0.839, 0.6958, 0.6507], ["O", 0.19, 0.3647, 0.9628], ["O", 0.8117, 0.5974, 0.7532], ["O", 0.1083, 0.1848, 0.8085], ["O", 0.1896, 0.7119, 0.8347], ["O", 0.9692, 0.4496, 0.7861], ["Al", 0.1566, 0.9862, 0.9434], ["O", 0.6687, 0.8114, 0.6503], ["Ti", 0.6405, 0.4929, 0.77], ["Ti", 0.3098, 0.1084, 0.8863], ["O", 0.5277, 0.567, 0.759], ["O", 0.3418, 0.12, 0.7978], ["O", 0.6148, 0.8665, 0.7542]]}, "structure_after_r2scan": {"lattice_angstrom": [[9.228, 5.328, 0.0], [-9.228, 5.328, 0.0], [0.0, 0.0, 44.672]], "sites_fractional": [["Si", 0.999, 0.504, 0.6138], ["Si", 0.1631, 0.8294, 0.6121], ["Si", 0.9985, 0.9989, 0.6138], ["Si", 0.1644, 0.3355, 0.6057], ["Si", 0.3327, 0.6688, 0.6166], ["Si", 0.333, 0.1673, 0.6128], ["Si", 0.5014, 0.4991, 0.6126], ["Si", 0.6649, 0.831, 0.6147], ["Si", 0.4943, 0.0017, 0.615], ["Si", 0.6634, 0.3333, 0.6141], ["Si", 0.8308, 0.6694, 0.6135], ["Si", 0.8287, 0.17, 0.6163], ["C", 0.1678, 0.6653, 0.5994], ["C", 0.3289, 0.9998, 0.599], ["C", 0.1647, 0.1672, 0.5995], ["C", 0.3338, 0.5021, 0.6003], ["C", 0.4985, 0.8347, 0.6012], ["C", 0.4982, 0.3321, 0.599], ["C", 0.6647, 0.6661, 0.5985], ["C", 0.8325, 0.0029, 0.6017], ["C", 0.6635, 0.1667, 0.6001], ["C", 0.8306, 0.5015, 0.5998], ["C", 0.9974, 0.8339, 0.5987], ["C", 0.997, 0.334, 0.5995], ["Si", 0.1674, 0.6666, 0.5574], ["Si", 0.3332, 1.0, 0.5572], ["Si", 0.166, 0.1659, 0.5563], ["Si", 0.334, 0.5015, 0.5567], ["Si", 0.4994, 0.8338, 0.5583], ["Si", 0.5007, 0.3329, 0.557], ["Si", 0.6668, 0.6664, 0.557], ["Si", 0.8324, 0.0003, 0.5583], ["Si", 0.6658, 0.166, 0.5579], ["Si", 0.8326, 0.5006, 0.5575], ["Si", 0.9987, 0.8329, 0.557], ["Si", 0.9986, 0.3331, 0.5566], ["C", 0.1667, 0.5, 0.5431], ["C", 0.3333, 0.8333, 0.5431], ["C", 0.1667, 1.0, 0.5431], ["C", 0.3333, 0.3333, 0.5431], ["C", 0.5, 0.6667, 0.5431], ["C", 0.5, 0.1667, 0.5431], ["C", 0.6667, 0.5, 0.5431], ["C", 0.8333, 0.8333, 0.5431], ["C", 0.6667, 1.0, 0.5431], ["C", 0.8333, 0.3333, 0.5431], ["C", 0.0, 0.6667, 0.5431], ["C", 0.0, 0.1667, 0.5431], ["Si", 0.1667, 0.5, 0.5007], ["Si", 0.3333, 0.8333, 0.5007], ["Si", 0.1667, 1.0, 0.5007], ["Si", 0.3333, 0.3333, 0.5007], ["Si", 0.5, 0.6667, 0.5007], ["Si", 0.5, 0.1667, 0.5007], ["Si", 0.6667, 0.5, 0.5007], ["Si", 0.8333, 0.8333, 0.5007], ["Si", 0.6667, 1.0, 0.5007], ["Si", 0.8333, 0.3333, 0.5007], ["Si", 0.0, 0.6667, 0.5007], ["Si", 0.0, 0.1667, 0.5007], ["C", 0.1667, 0.6667, 0.4866], ["C", 0.3333, 0.0, 0.4866], ["C", 0.1667, 0.1667, 0.4866], ["C", 0.3333, 0.5, 0.4866], ["C", 0.5, 0.8333, 0.4866], ["C", 0.5, 0.3333, 0.4866], ["C", 0.6667, 0.6667, 0.4866], ["C", 0.8333, 0.0, 0.4866], ["C", 0.6667, 0.1667, 0.4866], ["C", 0.8333, 0.5, 0.4866], ["C", 0.0, 0.8333, 0.4866], ["C", 0.0, 0.3333, 0.4866], ["Si", 0.1667, 0.6667, 0.4444], ["Si", 0.3333, 0.0, 0.4444], ["Si", 0.1667, 0.1667, 0.4444], ["Si", 0.3333, 0.5, 0.4444], ["Si", 0.5, 0.8333, 0.4444], ["Si", 0.5, 0.3333, 0.4444], ["Si", 0.6667, 0.6667, 0.4444], ["Si", 0.8333, 0.0, 0.4444], ["Si", 0.6667, 0.1667, 0.4444], ["Si", 0.8333, 0.5, 0.4444], ["Si", 0.0, 0.8333, 0.4444], ["Si", 0.0, 0.3333, 0.4444], ["C", 1.0, 0.5, 0.4304], ["C", 0.1667, 0.8333, 0.4304], ["C", 0.0, 0.0, 0.4304], ["C", 0.1667, 0.3333, 0.4304], ["C", 0.3333, 0.6667, 0.4304], ["C", 0.3333, 0.1667, 0.4304], ["C", 0.5, 0.5, 0.4304], ["C", 0.6667, 0.8333, 0.4304], ["C", 0.5, 1.0, 0.4304], ["C", 0.6667, 0.3333, 0.4304], ["C", 0.8333, 0.6667, 0.4304], ["C", 0.8333, 0.1667, 0.4304], ["Si", 1.0, 0.5, 0.388], ["Si", 0.1667, 0.8333, 0.388], ["Si", 0.0, 0.0, 0.388], ["Si", 0.1667, 0.3333, 0.388], ["Si", 0.3333, 0.6667, 0.388], ["Si", 0.3333, 0.1667, 0.388], ["Si", 0.5, 0.5, 0.388], ["Si", 0.6667, 0.8333, 0.388], ["Si", 0.5, 1.0, 0.388], ["Si", 0.6667, 0.3333, 0.388], ["Si", 0.8333, 0.6667, 0.388], ["Si", 0.8333, 0.1667, 0.388], ["C", 0.1667, 0.6667, 0.3739], ["C", 0.3333, 0.0, 0.3739], ["C", 0.1667, 0.1667, 0.3739], ["C", 0.3333, 0.5, 0.3739], ["C", 0.5, 0.8333, 0.3739], ["C", 0.5, 0.3333, 0.3739], ["C", 0.6667, 0.6667, 0.3739], ["C", 0.8333, 0.0, 0.3739], ["C", 0.6667, 0.1667, 0.3739], ["C", 0.8333, 0.5, 0.3739], ["C", 0.0, 0.8333, 0.3739], ["C", 0.0, 0.3333, 0.3739], ["H", 0.1667, 0.6667, 0.3499], ["H", 0.3333, 0.0, 0.3499], ["H", 0.1667, 0.1667, 0.3499], ["H", 0.3333, 0.5, 0.3499], ["H", 0.5, 0.8333, 0.3499], ["H", 0.5, 0.3333, 0.3499], ["H", 0.6667, 0.6667, 0.3499], ["H", 0.8333, 0.0, 0.3499], ["H", 0.6667, 0.1667, 0.3499], ["H", 0.8333, 0.5, 0.3499], ["H", 0.0, 0.8333, 0.3499], ["H", 0.0, 0.3333, 0.3499], ["Si", 0.9999, 0.4975, 0.9988], ["Si", 0.168, 0.8327, 0.0017], ["Si", 0.0013, 0.9985, 0.001], ["Si", 0.1709, 0.3376, 0.9989], ["Si", 0.3376, 0.6671, 0.0002], ["Si", 0.3301, 0.1628, 0.0013], ["Si", 0.5032, 0.5006, 0.0002], ["Si", 0.6738, 0.8327, 0.999], ["Si", 0.5015, 0.9994, 0.0008], ["Si", 0.6623, 0.326, 0.999], ["Si", 0.8341, 0.6625, 0.0007], ["Si", 0.8382, 0.1727, 0.9975], ["C", 0.1679, 0.6649, 0.0131], ["C", 0.3342, 0.9986, 0.0153], ["C", 0.1663, 0.1675, 0.0135], ["C", 0.3363, 0.5015, 0.0145], ["C", 0.5043, 0.8333, 0.013], ["C", 0.4987, 0.331, 0.0137], ["C", 0.6696, 0.6656, 0.0144], ["C", 0.8363, 0.0036, 0.0129], ["C", 0.6691, 0.1648, 0.0138], ["C", 0.8321, 0.4947, 0.013], ["C", 0.0008, 0.8314, 0.015], ["C", 0.0036, 0.3351, 0.0133], ["Si", 0.1666, 0.6657, 0.0561], ["Si", 0.3335, 0.9998, 0.0569], ["Si", 0.1664, 0.1672, 0.0562], ["Si", 0.3336, 0.5004, 0.0564], ["Si", 0.5012, 0.8333, 0.056], ["Si", 0.4998, 0.3329, 0.0561], ["Si", 0.6671, 0.6665, 0.0563], ["Si", 0.8337, 0.0012, 0.0557], ["Si", 0.6675, 0.1663, 0.056], ["Si", 0.8326, 0.4984, 0.0559], ["Si", 0.9999, 0.8329, 0.0568], ["Si", 0.0005, 0.3336, 0.0558], ["C", 0.1667, 0.5, 0.0703], ["C", 0.3333, 0.8333, 0.0703], ["C", 0.1667, 1.0, 0.0703], ["C", 0.3333, 0.3333, 0.0703], ["C", 0.5, 0.6667, 0.0703], ["C", 0.5, 0.1667, 0.0703], ["C", 0.6667, 0.5, 0.0703], ["C", 0.8333, 0.8333, 0.0703], ["C", 0.6667, 1.0, 0.0703], ["C", 0.8333, 0.3333, 0.0703], ["C", 0.0, 0.6667, 0.0703], ["C", 0.0, 0.1667, 0.0703], ["Si", 0.1667, 0.5, 0.1127], ["Si", 0.3333, 0.8333, 0.1127], ["Si", 0.1667, 1.0, 0.1127], ["Si", 0.3333, 0.3333, 0.1127], ["Si", 0.5, 0.6667, 0.1127], ["Si", 0.5, 0.1667, 0.1127], ["Si", 0.6667, 0.5, 0.1127], ["Si", 0.8333, 0.8333, 0.1127], ["Si", 0.6667, 1.0, 0.1127], ["Si", 0.8333, 0.3333, 0.1127], ["Si", 0.0, 0.6667, 0.1127], ["Si", 0.0, 0.1667, 0.1127], ["C", 0.1667, 0.6667, 0.1268], ["C", 0.3333, 0.0, 0.1268], ["C", 0.1667, 0.1667, 0.1268], ["C", 0.3333, 0.5, 0.1268], ["C", 0.5, 0.8333, 0.1268], ["C", 0.5, 0.3333, 0.1268], ["C", 0.6667, 0.6667, 0.1268], ["C", 0.8333, 0.0, 0.1268], ["C", 0.6667, 0.1667, 0.1268], ["C", 0.8333, 0.5, 0.1268], ["C", 0.0, 0.8333, 0.1268], ["C", 0.0, 0.3333, 0.1268], ["Si", 0.1667, 0.6667, 0.1691], ["Si", 0.3333, 0.0, 0.1691], ["Si", 0.1667, 0.1667, 0.1691], ["Si", 0.3333, 0.5, 0.1691], ["Si", 0.5, 0.8333, 0.1691], ["Si", 0.5, 0.3333, 0.1691], ["Si", 0.6667, 0.6667, 0.1691], ["Si", 0.8333, 0.0, 0.1691], ["Si", 0.6667, 0.1667, 0.1691], ["Si", 0.8333, 0.5, 0.1691], ["Si", 0.0, 0.8333, 0.1691], ["Si", 0.0, 0.3333, 0.1691], ["C", 1.0, 0.5, 0.1831], ["C", 0.1667, 0.8333, 0.1831], ["C", 0.0, 0.0, 0.1831], ["C", 0.1667, 0.3333, 0.1831], ["C", 0.3333, 0.6667, 0.1831], ["C", 0.3333, 0.1667, 0.1831], ["C", 0.5, 0.5, 0.1831], ["C", 0.6667, 0.8333, 0.1831], ["C", 0.5, 1.0, 0.1831], ["C", 0.6667, 0.3333, 0.1831], ["C", 0.8333, 0.6667, 0.1831], ["C", 0.8333, 0.1667, 0.1831], ["Si", 1.0, 0.5, 0.2255], ["Si", 0.1667, 0.8333, 0.2255], ["Si", 0.0, 0.0, 0.2255], ["Si", 0.1667, 0.3333, 0.2255], ["Si", 0.3333, 0.6667, 0.2255], ["Si", 0.3333, 0.1667, 0.2255], ["Si", 0.5, 0.5, 0.2255], ["Si", 0.6667, 0.8333, 0.2255], ["Si", 0.5, 1.0, 0.2255], ["Si", 0.6667, 0.3333, 0.2255], ["Si", 0.8333, 0.6667, 0.2255], ["Si", 0.8333, 0.1667, 0.2255], ["C", 0.1667, 0.6667, 0.2396], ["C", 0.3333, 0.0, 0.2396], ["C", 0.1667, 0.1667, 0.2396], ["C", 0.3333, 0.5, 0.2396], ["C", 0.5, 0.8333, 0.2396], ["C", 0.5, 0.3333, 0.2396], ["C", 0.6667, 0.6667, 0.2396], ["C", 0.8333, 0.0, 0.2396], ["C", 0.6667, 0.1667, 0.2396], ["C", 0.8333, 0.5, 0.2396], ["C", 0.0, 0.8333, 0.2396], ["C", 0.0, 0.3333, 0.2396], ["H", 0.1667, 0.6667, 0.2635], ["H", 0.3333, 0.0, 0.2635], ["H", 0.1667, 0.1667, 0.2635], ["H", 0.3333, 0.5, 0.2635], ["H", 0.5, 0.8333, 0.2635], ["H", 0.5, 0.3333, 0.2635], ["H", 0.6667, 0.6667, 0.2635], ["H", 0.8333, 0.0, 0.2635], ["H", 0.6667, 0.1667, 0.2635], ["H", 0.8333, 0.5, 0.2635], ["H", 0.0, 0.8333, 0.2635], ["H", 0.0, 0.3333, 0.2635], ["Al", 0.6455, 0.6554, 0.6709], ["O", 0.4526, 0.1673, 0.7036], ["Ti", 0.1392, 0.5197, 0.7604], ["Ti", 0.1114, 0.7979, 0.8403], ["O", 0.2996, 0.307, 0.6934], ["O", 0.0907, 0.6348, 0.7338], ["Al", 0.8334, 0.3568, 0.6684], ["Al", 0.8812, 0.8179, 0.7921], ["Al", 0.4117, 0.145, 0.7482], ["O", 0.4568, 0.4024, 0.8197], ["O", 0.6852, 0.9636, 0.8639], ["O", 0.4858, 0.2798, 0.916], ["O", 0.4744, 0.0091, 0.6505], ["O", 0.2104, 0.9412, 0.7461], ["O", 0.5493, 0.7002, 0.6983], ["O", 0.0066, 0.9803, 0.9639], ["Ti", 0.48, 0.3924, 0.8893], ["O", 0.2417, 0.9523, 0.8607], ["O", 0.9497, 0.7658, 0.7054], ["O", 0.4969, 0.5057, 0.9641], ["O", 0.1471, 0.8127, 0.6478], ["O", 0.832, 0.2015, 0.6518], ["O", 0.3336, 0.6579, 0.6527], ["O", 0.3555, 0.0083, 0.9197], ["O", 0.2893, 0.2715, 0.8768], ["O", 0.7458, 0.1495, 0.7887], ["Ti", 0.2635, 0.3731, 0.8163], ["O", 0.2638, 0.7335, 0.7765], ["Al", 0.0024, 0.6493, 0.9368], ["O", 0.2798, 0.5256, 0.7941], ["O", 0.0262, 0.0001, 0.6506], ["Al", 0.5218, 0.6835, 0.7377], ["O", 0.8611, 0.4094, 0.8543], ["Ti", 0.3486, 0.826, 0.9341], ["O", 0.6702, 0.3459, 0.8094], ["Al", 0.2083, 0.3797, 0.8871], ["Al", 0.4808, 0.1575, 0.9459], ["O", 0.9927, 0.0086, 0.8597], ["Al", 0.3644, 0.0034, 0.6802], ["O", 0.8466, 0.4256, 0.7032], ["Al", 0.8458, 0.825, 0.9456], ["O", 0.7502, 0.6422, 0.8058], ["O", 0.0417, 0.3515, 0.9009], ["Al", 0.056, 0.9374, 0.7261], ["O", 0.5423, 0.6748, 0.8406], ["Al", 0.9574, 0.0814, 0.8296], ["O", 0.1679, 0.8336, 0.9642], ["O", 0.5087, 0.8582, 0.913], ["O", 0.8514, 0.2005, 0.9614], ["Al", 0.3314, 0.7042, 0.81], ["O", 0.6619, 0.5175, 0.8691], ["O", 0.0619, 0.8736, 0.8079], ["Al", 0.9796, 0.9075, 0.8902], ["Al", 0.3502, 0.5059, 0.9478], ["Al", 0.6424, 0.8556, 0.832], ["O", 0.3554, 0.8532, 0.6995], ["Al", 0.3905, 0.7114, 0.6896], ["O", 0.6266, 0.5047, 0.6964], ["Al", 0.8392, 0.5334, 0.8766], ["O", 0.3162, 0.1361, 0.9642], ["O", 0.8794, 0.4922, 0.9128], ["O", 0.3682, 0.486, 0.9087], ["O", 0.2104, 0.4236, 0.8489], ["O", 0.3459, 0.6668, 0.9623], ["Al", 0.1754, 0.1279, 0.6765], ["Al", 0.1706, 0.0492, 0.7836], ["Al", 0.8976, 0.2856, 0.8732], ["O", 0.7775, 0.1841, 0.9038], ["O", 0.8109, 0.9227, 0.8118], ["Al", 0.4833, 0.2434, 0.8203], ["O", 0.9533, 0.7207, 0.8665], ["Ti", 0.4985, 0.3408, 0.6814], ["O", 0.1817, 0.7022, 0.9185], ["O", 0.8193, 0.8937, 0.9099], ["O", 0.1845, 0.9741, 0.6894], ["Ti", 0.5976, 0.9812, 0.774], ["O", 0.9074, 0.2138, 0.8382], ["O", 0.1292, 0.3685, 0.7424], ["O", 0.9944, 0.5, 0.9612], ["O", 0.0584, 0.0954, 0.7094], ["O", 0.8463, 0.6692, 0.9638], ["O", 0.6618, 0.3365, 0.6514], ["O", 0.2647, 0.1919, 0.7535], ["O", 0.9894, 0.8048, 0.9224], ["Ti", 0.831, 0.3181, 0.8106], ["O", 0.5086, 0.8655, 0.8094], ["Ti", 0.6971, 0.9748, 0.9026], ["O", 0.6383, 0.2981, 0.9631], ["Al", 0.9107, 0.5887, 0.7208], ["O", 0.9851, 0.4935, 0.6493], ["O", 0.4852, 0.0002, 0.964], ["Al", 0.1907, 0.2585, 0.7273], ["O", 0.9829, 0.9385, 0.7625], ["O", 0.6998, 0.8316, 0.9632], ["O", 0.1469, 0.0549, 0.9086], ["O", 0.4747, 0.2223, 0.8601], ["O", 0.4664, 0.0036, 0.7525], ["Al", 0.6162, 0.5684, 0.8331], ["Al", 0.902, 0.3369, 0.933], ["O", 0.5133, 0.4987, 0.649], ["Ti", 0.2759, 0.8118, 0.7397], ["O", 0.3409, 0.6515, 0.7297], ["Al", 0.0149, 0.8271, 0.6681], ["O", 0.3296, 0.1768, 0.6497], ["O", 0.5669, 0.3119, 0.7548], ["O", 0.8352, 0.6922, 0.6508], ["O", 0.1905, 0.3607, 0.9627], ["O", 0.8268, 0.5978, 0.7535], ["O", 0.1241, 0.1756, 0.8075], ["O", 0.2051, 0.7011, 0.8352], ["O", 0.9802, 0.4411, 0.7871], ["Al", 0.1581, 0.98, 0.9434], ["O", 0.6677, 0.8086, 0.65], ["Ti", 0.6547, 0.4874, 0.7701], ["Ti", 0.3163, 0.0993, 0.886], ["O", 0.5401, 0.5591, 0.7587], ["O", 0.3559, 0.1108, 0.7966], ["O", 0.6279, 0.8575, 0.7536]]}, "definitions": "The barrier for holes is the channel's valence edge less the insulator's, and that for electrons is the insulator's conduction edge less the channel's. By our own rule, the glass's valence edge passes over one filled level for every 20 anions, which in oxides usually puts it 0.2 to 0.7 eV under the highest, and with nitrogen can put it further. Its conduction edge passes over up to as many empty levels that are spread over fewer than ten atoms.", "run_times": ["r²SCAN and HSE06 on the channel's crystal (8 atoms): 8 s on 16 vCPUs (Intel Xeon).", "melt, quench and vibrations of the glass with PET-MAD, 6 runs (114 atoms): 2,612 to 3,048 s each on 4 vCPUs (AMD EPYC).", "r²SCAN relaxation of the glass in the DFT code, 6 runs (114 atoms): 104 to 600 s each on 16 vCPUs (AMD EPYC, Intel Xeon).", "levels of the glass in the DFT code, once with HSE06 and twice with dielectric-dependent PBE0, 6 runs (114 atoms): 201 to 953 s each on 16 vCPUs (AMD EPYC).", "melt and quench of the insulator on the channel with PET-MAD, 10 runs (286 atoms): 925 to 2,164 s each on 16 vCPUs (AMD EPYC, Intel Xeon).", "r²SCAN relaxation of the stack in the DFT code, 10 runs (382 atoms): 219 to 510 s each on 16 vCPUs (Intel Xeon)."]}